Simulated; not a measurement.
{"formula": "Ba2SrWO6", "space_group": "R-3", "property": "infrared spectrum", "method": {"name": "r²SCAN, from the harmonic vibrations at Γ and the Born charges", "program": "dft", "known_error": "In our tests of r²SCAN on 200 measured infrared and Raman lines of 41 crystals, half of the frequencies were within 1.6% and nine in ten within 7%, soft ones worst, but no intensity was compared with a measurement."}, "notes": ["By symmetry, the optical modes are 4Ag + 4Eg, seen in Raman spectra alone; and 5Au + 5Eu, seen in infrared spectra alone.", "The lines are at their harmonic, transverse frequencies. Stability away from Γ wasn't calculated. Only some are described one by one, mostly the strongest. Intensities are areas, averaged over directions and for a mole of the formula as it's written. A relative one has the largest as 100, and is null where symmetry forbids the line. Brackets give the direction of the field that is absorbed. Only the main shares of the kinetic energy are given. A line with no motion named may still stretch bonds.", "The values leave out spin–orbit coupling.", "The remaining notes are on the crystal's structure and ground state.", "In a wide-gap oxide of Ti, V, Nb, Ta, Mo or W, the gap in r²SCAN is typically 0 to 15% below the measured edge of absorption, by our tests."], "caution": "Some of these results are doubtful; see the notes after them.", "values": {"infrared_active_lines": 10, "strongest_line_cm-1": 556, "its_intensity_km_per_mol": 2842, "total_intensity_km_per_mol": 10340, "highest_polar_longitudinal_frequency_cm-1": 698, "lines": [{"frequency_cm-1": 32, "symmetry": "Eg", "relative_intensity": null, "raman_active": true, "kinetic_energy": "O 81%, Ba 19%", "motion": "turns WO₆ groups"}, {"frequency_cm-1": 77, "symmetry": "Au (∥ c)", "relative_intensity": 19, "raman_active": false, "kinetic_energy": "Ba 51%, O 30%, W 17%"}, {"frequency_cm-1": 107, "symmetry": "Eu (⊥ c)", "relative_intensity": 16, "raman_active": false, "kinetic_energy": "Ba 52%, O 22%, W 22%"}, {"frequency_cm-1": 168, "symmetry": "Au (∥ c)", "relative_intensity": 13, "raman_active": false, "kinetic_energy": "Sr 74%, O 20%"}, {"frequency_cm-1": 174, "symmetry": "Eu (⊥ c)", "relative_intensity": 20, "raman_active": false, "kinetic_energy": "O 52%, Sr 43%"}, {"frequency_cm-1": 282, "symmetry": "Au (∥ c)", "relative_intensity": 24, "raman_active": false, "kinetic_energy": "O 77%, W 22%", "motion": "bends WO₆ groups"}, {"frequency_cm-1": 297, "symmetry": "Eu (⊥ c)", "relative_intensity": 97, "raman_active": false, "kinetic_energy": "O 61%, W 34%", "motion": "bends WO₆ groups"}, {"frequency_cm-1": 544, "symmetry": "Au (∥ c)", "relative_intensity": 54, "raman_active": false, "kinetic_energy": "O 97%", "motion": "stretches W–O antisymmetrically"}, {"frequency_cm-1": 556, "symmetry": "Eu (⊥ c)", "relative_intensity": 100, "raman_active": false, "kinetic_energy": "O 97%", "motion": "stretches W–O antisymmetrically"}, {"frequency_cm-1": 814, "symmetry": "Ag", "relative_intensity": null, "raman_active": true, "kinetic_energy": "O 100%", "motion": "stretches W–O symmetrically"}], "all_absorbing_lines_cm-1": [77, 107, 168, 174, 198, 260, 282, 297, 544, 556], "their_relative_intensities": [19, 16, 13, 20, 11, 9, 24, 97, 54, 100]}, "structure": {"cell": {"a": 6.124, "c": 14.635}, "sites": [["Ba", "6c", 0, 0, 0.2525], ["Sr", "3a", 0, 0, 0], ["W", "3b", 0, 0, 0.5], ["O", "18f", 0.0443, 0.4613, 0.2426]], "relaxed_in": "r²SCAN", "starting_structure": "a calculated one from the Materials Project"}, "ground_state": {"method": "r²SCAN", "program": "dft", "energy_above_hull_meV_per_atom": 0, "magnetic_order": "none"}, "notes_on_the_results": {"notes": ["The second strongest line, at 297 cm⁻¹, is 97% as strong as the strongest, so a small error could make them change places.", "The Born charges, as means over directions and each element's atoms, are 2.72 for Ba, 3.08 for Sr, 7.12 for W and −2.61 for O."]}, "run_times": {"this_property": ["r²SCAN DFPT Γ-point phonons, permittivity and Born charges with their ground state (10 atoms, 4×4×4 k-mesh, 4×4×4 k-mesh for the field's response in a reduced basis): 64 s on 16 vCPUs (AMD EPYC)."]}}